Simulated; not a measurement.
{"formula": "C15H14N2O2", "space_group": "Pc", "property": "relaxed structure and formation energy", "method": {"name": "r²SCAN+rVV10", "program": "dft", "known_error": "On molecular and organic crystals with hydrogen in our tests, none with a Hubbard U, it put 14 formation energies 0.1 eV per atom below their measured enthalpies, and made volumes 5% too small, on average. Its competing phases and elements may have used any of our builds. Put on one zero, their energies agreed within 0.13 meV per atom in nine of ten, but about one magnetic run in fifty ended in another state."}, "notes": ["The hull is built from a list of measured and predicted phases of these elements, in the same method. Most of those were relaxed by a learned potential and then loosely by DFT, which in a few left the potential's cell as it was.", "The formation energy leaves out zero-point energy, which matters with so much hydrogen.", "The cohesive energy is relative to free atoms, and not to free molecules.", "An organic compound can lie far above the hull and still keep, since its bonds change only over high barriers.", "The groups are judged by their atoms' distances, and leave out bonds to metals.", "A label such as C1 counts that element's sites, in the structure's order.", "The formation energy is relative to graphite, H₂ molecules, O₂ molecules and N₂ molecules.", "Our list of phases has no other structure of this formula, so none was compared.", "In a crystal of molecules, the gap in r²SCAN+rVV10 was typically 35 to 45% narrower than by G₀W₀ in our tests."], "values": {"formation_energy_eV_per_atom": -0.128, "energy_above_hull_meV_per_atom": 197, "cohesive_energy_eV_per_atom": 5.09, "band_gap_eV": 2.17, "gap_is_direct": false, "least_direct_gap_eV": 2.39, "density_g_per_cm3": 1.4, "volume_Å3_per_atom": 9.15, "magnetic_order": "none", "covalent_groups_of_non_metals_per_formula_unit": {"C15H14N2O2": 1}, "dimensions_of_bonding": 0, "is_polar": true, "nearest_neighbours_Å": {"H–O": 1.03, "C–H": 1.08, "C–O": 1.23, "C–N": 1.3, "C–C": 1.39}, "neighbours": {"C1, C4, C7 and C13": "3 C at 1.39 to 1.50 Å", "C2": "2 N at 1.34 and 1.40 Å and 1 C at 1.39 Å", "C3, C5, C12 and C14": "1 H at 1.08 to 1.09 Å and 2 C at 1.39 to 1.40 Å (C–C–C 119 to 123°)", "C6": "1 O at 1.33 Å and 2 C at 1.41 and 1.42 Å", "C8 and C10": "3 H at 1.09 to 1.10 Å and 1 C at 1.49 to 1.50 Å", "C9": "1 H at 1.10 Å, 1 O at 1.23 Å and 1 C at 1.46 Å (O–C–C 124°)", "C11 and C15": "1 H at 1.09 Å, 1 N at 1.30 to 1.33 Å and 1 C at 1.39 to 1.44 Å (N–C–C 120 to 124°)", "H1, H2, H4, H5, H6, H7, H8, H9, H10, H11, H12, H13 and H14": "1 C at 1.08 to 1.10 Å", "H3": "1 O at 1.03 Å, facing 1 N at 1.56 Å (O–H···N 152°)", "O1": "1 H at 1.03 Å and 1 C at 1.33 Å", "O2": "1 C at 1.23 Å", "N1 and N2": "2 C at 1.30 to 1.40 Å (117 to 121° apart)"}, "lowest_mixture_of_other_formulas": [{"formula": "NH3·H2O", "space_group": "Pbca", "share_of_atoms": 0.424, "formation_energy_eV_per_atom": -0.675}, {"formula": "C", "share_of_atoms": 0.424}, {"formula": "CH4", "space_group": "I-43m", "share_of_atoms": 0.151, "formation_energy_eV_per_atom": -0.258, "structure_is_from": "the Materials Project"}], "energy_above_that_mixture_meV_per_atom": 197}, "structure": {"cell": {"a": 7.473, "b": 4.426, "c": 19.538, "beta": 110.92}, "sites": [["C", "2a", 0, 0.0014, 0], ["C", "2a", 0.0419, 0.4342, 0.1417], ["C", "2a", 0.0866, 0.4333, 0.9131], ["C", "2a", 0.164, 0.0938, 0.2441], ["C", "2a", 0.1966, 0.3074, 0.1976], ["C", "2a", 0.1946, 0.0827, 0.0151], ["C", "2a", 0.2365, 0.3019, 0.9706], ["C", "2a", 0.3258, -0.0452, 0.3049], ["C", "2a", 0.4339, 0.3979, 0.9857], ["C", "2a", 0.7383, 0.51, 0.8369], ["C", "2a", 0.8289, 0.1508, 0.1733], ["C", "2a", 0.8557, 0.1423, 0.9424], ["C", "2a", 0.8956, 0.3585, 0.8979], ["C", "2a", 0.9738, 0.0162, 0.2311], ["C", "2a", 0.9504, 0.2206, 0.544], ["H", "2a", 0.1237, 0.3945, 0.3808], ["H", "2a", 0.2933, 0.2768, 0.8156], ["H", "2a", 0.2668, 0.1929, 0.5936], ["H", "2a", 0.3409, 0.3756, 0.2037], ["H", "2a", 0.3556, 0.0834, 0.3557], ["H", "2a", 0.4564, -0.0447, 0.2921], ["H", "2a", 0.5446, 0.2932, 0.0332], ["H", "2a", 0.6139, 0.4518, 0.3526], ["H", "2a", 0.6915, 0.3731, 0.7869], ["H", "2a", 0.68, 0.0871, 0.161], ["H", "2a", 0.7083, 0.0789, 0.9329], ["H", "2a", 0.7867, 0.2737, 0.3232], ["H", "2a", 0.7994, 0.2769, 0.5307], ["H", "2a", 0.94, 0.1535, 0.7647], ["O", "2a", 0.3342, 0.0427, 0.5703], ["O", "2a", 0.4799, 0.4143, 0.449], ["N", "2a", 0.0845, 0.35, 0.5975], ["N", "2a", 0.86, 0.3569, 0.1291]], "relaxed_in": "r²SCAN+rVV10", "before_relaxation": {"source": "a measured one from the Crystallography Open Database", "space_group": "Pc", "cell": {"a": 7.494, "b": 4.502, "c": 20.677, "beta": 109.27}, "sites": [["C", "2a", 0, 0.0013, 0], ["C", "2a", 0.0279, 0.461, 0.1369], ["C", "2a", 0.0836, 0.4155, 0.9146], ["C", "2a", 0.1326, 0.1417, 0.2346], ["C", "2a", 0.1718, 0.343, 0.1905], ["C", "2a", 0.1891, 0.0952, 0.013], ["C", "2a", 0.2301, 0.3027, 0.9695], ["C", "2a", 0.2883, 0.009, 0.2938], ["C", "2a", 0.4239, 0.4072, 0.9825], ["C", "2a", 0.7424, 0.4615, 0.8414], ["C", "2a", 0.8104, 0.1923, 0.1648], ["C", "2a", 0.8599, 0.1245, 0.9441], ["C", "2a", 0.8967, 0.3302, 0.9005], ["C", "2a", 0.9451, 0.0703, 0.2212], ["C", "2a", 0.9506, 0.2133, 0.5431], ["H", "2a", 0.112, 0.4459, 0.3862], ["H", "2a", 0.2578, 0.1936, 0.8003], ["H", "2a", 0.2855, 0.1326, 0.5876], ["H", "2a", 0.2962, 0.3984, 0.1972], ["H", "2a", 0.3011, 0.1203, 0.3347], ["H", "2a", 0.405, 0.0156, 0.2842], ["H", "2a", 0.5175, 0.3355, 0.0212], ["H", "2a", 0.6559, 0.4318, 0.3583], ["H", "2a", 0.6761, 0.3054, 0.8115], ["H", "2a", 0.6857, 0.132, 0.1555], ["H", "2a", 0.7354, 0.0652, 0.9357], ["H", "2a", 0.7963, 0.4051, 0.3167], ["H", "2a", 0.8247, 0.2674, 0.5335], ["H", "2a", 0.9096, 0.0589, 0.7499], ["O", "2a", 0.3293, 0.014, 0.5667], ["O", "2a", 0.4699, 0.4192, 0.4462], ["N", "2a", 0.0774, 0.3305, 0.5945], ["N", "2a", 0.8462, 0.3896, 0.123]]}}, "measured": ["The calculation began from the structure of COD 2213026 (Acta Crystallographica E, 2007, doi:10.1107/S1600536807013177)."], "notes_on_the_results": {"notes": ["DFT reaches this structure both by itself and after a learned potential has taken the relaxation's first steps. No distortion of lower symmetry was looked for, except any that an order of spins or orbitals brings, so the crystal may be unstable against one.", "Its volume ends 8% smaller than in the measured structure from which it began. The calculation leaves out thermal and zero-point expansion.", "The strongest bonds, judged by their lengths, form separate C₁₅H₁₄O₂N₂ groups, and the shortest contact between those is H–O at 2.26 Å. Between atoms other than H it is C–O at 3.21 Å.", "No moments survive from a start with parallel spins.", "The band gap is indirect, from the zone-boundary point k = (0, 0.5, 0) to the zone-boundary point k = (0.5, 0, 0). The least direct gap lies at the zone-boundary point k = (0, 0.5, 0). Here k is in the reciprocal axes of the conventional cell."]}, "run_times": {"relaxation_and_ground_state": ["The learned potential PET-MAD, first guess at the structure, which DFT may not use (66 atoms): 75 s on 4 vCPUs (AMD EPYC).", "r²SCAN+rVV10 single point, 2 runs (66 atoms, 18 k-points, spin-polarised): 27 to 28 s each on 16 vCPUs (Intel Xeon).", "r²SCAN+rVV10 relaxation, 5 runs (66 atoms): from 9 s (15 k-points, 2 steps) to 65 s (15 k-points, 12 steps) on 16 vCPUs, summing to 2.9 min.", "r²SCAN+rVV10 single point with band energies, 3 runs (66 atoms, 18 k-points): from 17 s (bands at 10 k-points) to 45 s (bands at 41 k-points) on 16 vCPUs (Intel Xeon), summing to 1.8 min.", "Together these used 95 vCPU-minutes."]}}